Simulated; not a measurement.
{"step": "Ru(PF2)2* → Ru(PF2)* + PF2*", "face": "Ru(0001)", "about": "Part of a network of reactions for the thermal atomic layer deposition of Ru on itself. The slab was cut from the crystal at rev-vdW-DF2's lattice (a = 2.711, c = 4.276 Å), and is 6.4 Å thick, with its lowest 50% of atoms held. In rev-vdW-DF2's tests of this slab with Cl, CO and an adatom, a finer k-mesh than the energies' moved an energy of adsorption by up to 0.01 eV (0.5%), a wider cell (where the site was the same) by 0.01 eV (0.6%), and more held layers by 0.07 eV (3.3%), where the percentages are of those energies' mean size.", "method": "Plane-wave PAW DFT in our DFT code. rev-vdW-DF2 made the structures and vibrations, from starts that learned potentials proposed, and r²SCAN+rVV10, optB88-vdW and RPBE are single points on those structures. optB88-vdW is close kin to rev-vdW-DF2, so their agreement shows little, and RPBE has no dispersion, so it binds large fragments too weakly. A star marks what is adsorbed. Each fragment is alone in its cell on a clean face, where a film that grows is crowded and rough. Energies are electronic, with no zero-point energy unless they say so. The slab is Ru64, with its lowest 32 atoms held, in a cell of 1.02 nm² by 22.5 Å, with a dipole correction. Its k-mesh is 2×2 shifted for structures and 3×3 shifted for energies, which are extrapolated from a Gaussian smearing of 0.2 eV. Each energy had a search for lower electronic states. rev-vdW-DF2's also tested for a magnet, and the other methods have spin only where it found one. Wavenumbers are with the slab held still, so by the reduced mass the stretch of a bond to one of its atoms is too low, by up to about half where that atom is much the lighter. Reactants and products are each at their lowest found, and apart, from runs that aren't among those timed here. Atoms count as bonded within 1.22 times the sum of their covalent radii plus 0.1 Å, and hollows of different stacking aren't told apart.", "search": "The learned potential PET-MAD began 18 scans and 40 guesses with the bonds half made, and refined the lowest, which it also tried at 24 other places. Another learned potential climbed from 32 copies of the lowest tops. DFT tried 3 of the lowest paths, and a lower one may exist. Moves between sites and conformers are taken to be faster than the step. One calculator jumped between all these structures, which is the likely cause of any warning on its trajectory's energy.", "known_errors": ["Against 15 barriers of small molecules on Ru, Rh, Ir and NiAl, derived from measurements (three are those of functionals that match molecular beams, one of them RPBE), the mean absolute error was 0.41 eV (46% of the mean size) in rev-vdW-DF2, 0.50 (55%) in r²SCAN+rVV10, 0.35 (39%) in optB88-vdW and 0.16 (18%) in RPBE. On average rev-vdW-DF2 put the 7 from the gas 0.56 eV (77%) too low, the 5 splittings on the surface 0.29 eV (31%) too low and the 3 recombinations 0.28 eV (22%) too high. In rev-vdW-DF2, 29 differences between them of over 0.2 eV (0.87 on average) were 58% off, and 86% had the right sign. So rev-vdW-DF2 missed our pass mark (0.2 eV and 25%, with differences under 50% off and 85% right in sign). RPBE met it. Trends between faces are barely tested. No measured case had a halogen, a precursor or a large ligand, or was on Mo or a silicide.", "In all 26 whole reactions that were checked against tabulated enthalpies (of metal halides, carbonyls and RuO₄), all four methods put the way from the gaseous precursor to the film too far uphill, by a mean 1.6 to 1.9 eV a molecule (47% to 57% of the mean size). Their spread doesn't show this error, and how it's shared among the steps is unknown.", "A random 162 steps were searched again on PET-MAD alone, about three times as hard and from another seed. In rev-vdW-DF2 its top was over 0.1 eV lower (about 14% of a typical barrier) in 24, and that much higher in 11. Only 10 of the lower ones were converged saddles that lead to the products, and those were at most 0.5 eV lower.", "As a test of the program alone, VASP made r²SCAN+rVV10 single points on the same structures for 1099 steps of smaller fragments without spin. Its barriers differed from our DFT code's by a mean 0.004 eV (0.6% of their mean size), and by at most 0.03."], "outcome": "The top is a saddle that was converged on DFT's forces, with a negative curvature along its mode. DFT relaxations from its two sides gave the structures before and after it. Those could stop at 0.05 eV/Å, so either may be a shelf and no true minimum.", "top_above_the_reactants_eV": {"rev-vdW-DF2": 0.29, "r²SCAN+rVV10": 0.26, "optB88-vdW": 0.25, "RPBE": 0.28, "range": "0.04 eV, 15% of their mean size (0.04 eV without RPBE)"}, "reaction_energy_eV": {"rev-vdW-DF2": 0.17, "r²SCAN+rVV10": 0.16, "optB88-vdW": 0.17, "RPBE": 0.16, "range": "0.01 eV, 6% of their mean size (0.01 eV without RPBE)", "signs": "agree"}, "rates": {"about": "By transition-state theory, at kT/h over the highest in free energy of the top and the two sides, with no tunnelling, diffusion or count of equivalent paths. Where two fragments meet, a constant is per site, and is to be multiplied by both coverages. The adsorbate's atoms vibrate harmonically on a rigid slab, with imaginary modes and those under 50 cm⁻¹ raised to that, which understates the entropy of what is loosely bound.", "°C": [200, 300, 400], "forward": {"rev-vdW-DF2_zero_point_change_to_the_top_eV": 0.0, "rev-vdW-DF2_prefactor_over_the_top_at_300_°C_per_s": "2.4e+12", "log10_rate_constant_per_s": {"rev-vdW-DF2": [9.2, 9.8, 10.2], "r²SCAN+rVV10": [9.6, 10.1, 10.4], "optB88-vdW": [9.6, 10.1, 10.5], "RPBE": [9.4, 9.9, 10.3], "range": [0.4, 0.3, 0.3], "range_without_RPBE": [0.4, 0.3, 0.3]}}, "backward": {"rev-vdW-DF2_zero_point_change_to_the_top_eV": 0.0, "rev-vdW-DF2_prefactor_over_the_top_at_300_°C_per_s": "1.6e+12", "log10_rate_constant_per_s": {"rev-vdW-DF2": [10.9, 11.1, 11.3], "r²SCAN+rVV10": [11.1, 11.3, 11.4], "optB88-vdW": [11.3, 11.4, 11.5], "RPBE": [10.9, 11.1, 11.3], "range": [0.4, 0.3, 0.2], "range_without_RPBE": [0.4, 0.3, 0.2]}}}, "in_rev-vdW-DF2": {"apart": {"Ru(PF2)2*": "Ru to 3 Ru; P to 3 Ru (×2)", "Ru(PF2)*": "Ru to 3 Ru; P to 3 Ru", "PF2*": "P to 3 Ru"}, "along_the_path": {"before": {"eV_against_the_top_on_the_structures_mesh": -0.23, "parting_Ru1–P3_Å": 2.45, "bonded": "Ru to 4 Ru; P to 3 Ru (×2)"}, "top": {"eV_against_the_top_on_the_structures_mesh": 0.0, "parting_Ru1–P3_Å": 3.43, "bonded": "Ru to 4 Ru; P to 2 Ru; P to 1 Ru"}, "after": {"eV_against_the_top_on_the_structures_mesh": -0.01, "parting_Ru1–P3_Å": 3.6, "bonded": "Ru to 4 Ru; P to 2 Ru; P to 1 Ru"}}, "at_the_top": {"bonds_to_the_slab_Å": {"Ru1–Ru(s)": [2.36, 2.38, 2.86, 3.11], "P3–Ru(s)": [2.24, 2.27], "P6–Ru(s)": [2.25]}, "own_bonds_Å": {"F2–P3": 1.6, "P3–F4": 1.61, "Ru1–P6": 2.25, "F5–P6": 1.6, "P6–F7": 1.6}, "bader_charge_e": -0.23, "bader_charges_e": {"Ru1": 0.05, "F2": -0.8, "P3": 1.42, "F4": -0.8, "F5": -0.8, "P6": 1.5, "F7": -0.8}, "work_function_eV": {"clean": 5.3, "with_it": 5.48}, "d_band_centre_of_the_bonded_atoms_when_clean_eV": -1.46, "largest_move_of_a_slab_atom_Å": 0.16, "wavenumbers_cm-1": "22 27 47 95 118 120 138 147 164 174 180 227 230 302 342 392 405 730 757 765 785", "structure_Å": "Ru1 0.00 0.00 1.89; F2 -0.26 3.92 3.01; P3 0.71 3.35 1.87; F4 1.79 2.76 2.93; F5 1.13 -2.83 3.24; P6 -0.03 -2.21 2.33; F7 -1.25 -2.78 3.21; Ru(s) 1.48 -0.20 0.05; Ru(s) -0.03 2.22 0.09; Ru(s) -0.01 -2.55 0.10; Ru(s) -1.50 -0.19 0.06; Ru(s) 1.36 4.57 0.07"}}, "doubts": ["Some of these results are doubtful; see the notes after them."], "notes_on_the_results": {"doubts": ["On a rigid slab the saddle has no imaginary mode, so its lowest one is left out of the rates."]}, "run_times": ["a search for a fragment's poses with the learned potential PET-MAD (71 atoms): 724 s on 16 vCPUs (AMD EPYC).", "a search for a step's saddles with the learned potential PET-MAD (71 atoms): 1,759 s on 16 vCPUs (AMD EPYC).", "rev-vdW-DF2 search for a saddle and its ends in our DFT code, with the learned potential PET-MAD choosing the steps (71 atoms): 809 s on 16 vCPUs (AMD EPYC).", "rev-vdW-DF2 relaxation of a slab in our DFT code (64 atoms): 29 s on 16 vCPUs (AMD EPYC).", "rev-vdW-DF2 single point on a slab in our DFT code, with a search for lower electronic states, 3 runs (64 to 71 atoms): 16 to 354 s each on 16 vCPUs (AMD EPYC).", "r²SCAN+rVV10 single point on a slab in our DFT code, with a search for lower electronic states, 2 runs (64 to 71 atoms): 130 to 194 s each on 16 vCPUs (AMD EPYC).", "optB88-vdW single point on a slab in our DFT code, with a search for lower electronic states, 2 runs (64 to 71 atoms): 32 to 67 s each on 16 vCPUs (AMD EPYC).", "RPBE single point on a slab in our DFT code, with a search for lower electronic states, 2 runs (64 to 71 atoms): 24 to 54 s each on 16 vCPUs (AMD EPYC).", "searches for saddles and their ends with a learned potential, and not DFT (71 atoms): 16 s on one shared H100.", "rev-vdW-DF2 force constants of an adsorbate by finite differences in our DFT code, 2 runs (71 atoms): 322 to 403 s each on 16 vCPUs (AMD EPYC)."]}